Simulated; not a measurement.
{"material": "amorphous Mg₀.₉Ga₀.₁O₁.₀₅ on 4H-SiC", "family": "amorphous insulators on GaN and silicon carbide", "design": {"channel": "4H-SiC", "host": "Mg", "guest": "Ga", "share": 0.1, "nitrogen": 0}, "what": "one cell of amorphous Mg₀.₉Ga₀.₁O₁.₀₅", "formula": "Ga6Mg58O67", "method": "Quenched from the melt with the learned potential PET-MAD, which also gave the vibrations, and relaxed with its cell in r²SCAN (our DFT code). The gap with vibrations is from one snapshot, so its difference from the gap at rest is noisy. A gap is at Γ. It passes over one filled level for every 20 anions, and up to as many empty ones that are spread over fewer than ten atoms. The optical permittivity is from r²SCAN in VASP.", "check_against_measurements": {"summary": "Barriers for holes were compared with 18 photoemission values from three groups, mostly of simple oxides on GaN. A change of insulator within one group's values was 0.63 eV off, against 1.03 eV for predicting no change, but among the metal oxides alone it was hardly better than predicting no change. Barriers for electrons failed the same check (1.6 eV off, no better than no change), and oxynitrides, the interface's own dipole and the other properties are unchecked.", "properties": {"barrier for holes": {"bar": "missed, with an error in a change of 0.63 eV, where 0.5 was allowed and predicting no change gives 1.03", "least_change_taken_as_resolved": "0.65 eV"}}, "failed": {"barrier for electrons": "an error in a change of 1.63 eV, against a bar of 0.50 and 1.60 for predicting no change"}}, "known_limit": "Against 12 measured cases on GaN and SiC, ten of this method's conduction edges were within about 0.8 eV, as often high as low. MgO's was about 3 eV too low, and that of an oxide of Al and Ti 1.5 eV too high. So a change in the barrier for electrons between insulators was no better than predicting none.", "caveats": ["By our own rule, a cell is partly crystallised if its cations' strongest Bragg peak is over half a perfect crystal's. Glassy ones have 0.15 to 0.4 of it, and some lie between.", "The hybrid's gaps of these glasses can miss those of real films by about 2 eV either way. Silica's is 9.9 eV against a measured 8.9 (Afanas'ev and Stesmans, 2000), and MgO's barriers on GaN are 2.3 eV for holes and 0.1 for electrons, against a measured 1.2 and 2.8 (Supardan and colleagues, 2019)."], "quench_ps": 13.8, "partly_crystallised": false, "density_g_cm3": 3.164, "optical_permittivity_zz": 2.956, "gap_ev": {"r2scan": 3.279, "hse06": 4.24, "dielectric_dependent_pbe0": 5.798, "dielectric_dependent_pbe0_with_vibrations": 5.459}, "cations": {"Ga": {"anions_around": 4.0, "median_bond_angstrom": 1.865}, "Mg": {"anions_around": 4.534, "median_bond_angstrom": 2.023}}, "largest_force_left_ev_angstrom": 0.03, "structure_from_learned_potential": {"lattice_angstrom": [[11.522, 0.0, 0.0], [0.0, 11.522, 0.0], [0.0, 0.0, 11.522]], "sites_fractional": [["Mg", 0.4345, 0.7905, 0.1683], ["Mg", 0.3377, 0.0245, 0.2475], ["Mg", 0.786, 0.9418, 0.8968], ["O", 0.8446, 0.7881, 0.8472], ["O", 0.1577, 0.9697, 0.4398], ["Ga", 0.881, 0.1184, 0.7071], ["Mg", 0.9064, 0.1629, 0.4266], ["Ga", 0.4618, 0.8064, 0.7263], ["Mg", 0.0886, 0.9015, 0.8459], ["O", 0.8412, 0.194, 0.5775], ["O", 0.0346, 0.8737, 0.1658], ["Mg", 0.4154, 0.1999, 0.6428], ["O", 0.8895, 0.6871, 0.1124], ["O", 0.4273, 0.4535, 0.4221], ["O", 0.9279, 0.5205, 0.8937], ["O", 0.4306, 0.0285, 0.0873], ["O", 0.3279, 0.6891, 0.0782], ["O", 0.112, 0.3123, 0.7224], ["Mg", 0.1868, 0.9109, 0.1047], ["Mg", 0.779, 0.5056, 0.5658], ["Ga", 0.2212, 0.1773, 0.0291], ["O", 0.4812, 0.3029, 0.2548], ["Mg", 0.5158, 0.5075, 0.549], ["O", 0.2812, 0.0727, 0.6272], ["O", 0.361, 0.5494, 0.6298], ["Mg", 0.3038, 0.314, 0.2178], ["Mg", 0.4281, 0.9761, 0.5695], ["O", 0.6585, 0.0528, 0.9376], ["O", 0.8376, 0.6339, 0.6705], ["Mg", 0.1138, 0.4685, 0.1603], ["O", 0.2832, 0.8563, 0.2352], ["Mg", 0.9713, 0.1368, 0.9232], ["O", 0.2969, 0.1765, 0.3334], ["Mg", 0.2746, 0.658, 0.2479], ["Mg", 0.1807, 0.1593, 0.7448], ["Mg", 0.7279, 0.7554, 0.129], ["Mg", 0.6109, 0.9733, 0.0813], ["Mg", 0.2587, 0.7512, 0.9421], ["O", 0.6444, 0.3897, 0.5698], ["O", 0.1354, 0.5738, 0.7512], ["Mg", 0.6462, 0.3211, 0.2229], ["Mg", 0.2883, 0.5289, 0.4736], ["O", 0.8678, 0.5683, 0.4228], ["O", 0.7129, 0.4377, 0.8277], ["Mg", 0.9168, 0.7885, 0.6903], ["Mg", 0.4701, 0.4847, 0.267], ["O", 0.363, 0.813, 0.5856], ["O", 0.3075, 0.4856, 0.2049], ["O", 0.3497, 0.2749, 0.0555], ["Mg", 0.496, 0.19, 0.1192], ["Mg", 0.0326, 0.9288, 0.3364], ["Mg", 0.7802, 0.1174, 0.2535], ["O", 0.066, 0.2134, 0.4513], ["Ga", 0.8342, 0.7322, 0.4179], ["Mg", 0.3964, 0.5502, 0.7967], ["Mg", 0.3729, 0.0016, 0.9207], ["O", 0.5205, 0.1585, 0.5076], ["Mg", 0.1189, 0.1648, 0.2883], ["O", 0.6233, 0.3018, 0.0492], ["O", 0.2319, 0.9152, 0.9411], ["Mg", 0.501, 0.7805, 0.4574], ["O", 0.9255, 0.435, 0.1598], ["O", 0.9673, 0.9727, 0.946], ["Mg", 0.6289, 0.6298, 0.3373], ["O", 0.1303, 0.3048, 0.196], ["O", 0.4616, 0.9607, 0.7753], ["Mg", 0.7786, 0.6214, 0.8355], ["O", 0.1842, 0.0751, 0.1461], ["Mg", 0.7303, 0.9672, 0.5548], ["Ga", 0.0712, 0.5929, 0.8968], ["O", 0.7811, 0.2802, 0.334], ["Mg", 0.9283, 0.0018, 0.1171], ["Mg", 0.2764, 0.8464, 0.4094], ["O", 0.4358, 0.9437, 0.3917], ["O", 0.9509, 0.0708, 0.2853], ["O", 0.6199, 0.0999, 0.208], ["Mg", 0.0341, 0.3318, 0.5676], ["O", 0.5832, 0.8807, 0.5805], ["O", 0.8224, 0.8258, 0.5486], ["O", 0.8492, 0.2169, 0.836], ["O", 0.468, 0.6816, 0.3026], ["Mg", 0.24, 0.701, 0.6647], ["Mg", 0.6385, 0.3342, 0.726], ["O", 0.729, 0.7572, 0.3031], ["O", 0.762, 0.0089, 0.7227], ["O", 0.7894, 0.907, 0.0761], ["O", 0.3185, 0.3981, 0.8181], ["O", 0.5697, 0.8054, 0.072], ["Mg", 0.0713, 0.614, 0.4109], ["Mg", 0.2245, 0.16, 0.4879], ["O", 0.9847, 0.7679, 0.3702], ["O", 0.7059, 0.6058, 0.9987], ["Mg", 0.8742, 0.3841, 0.798], ["Mg", 0.1597, 0.3715, 0.8769], ["Mg", 0.8266, 0.4491, 0.3002], ["Mg", 0.5693, 0.0519, 0.3702], ["O", 0.3478, 0.7169, 0.8064], ["O", 0.8702, 0.1629, 0.0798], ["Mg", 0.1411, 0.9601, 0.6067], ["Mg", 0.406, 0.2775, 0.8904], ["Mg", 0.6235, 0.4548, 0.9729], ["O", 0.1045, 0.612, 0.2405], ["O", 0.6561, 0.4871, 0.256], ["Mg", 0.5566, 0.6853, 0.9519], ["O", 0.7334, 0.0661, 0.4185], ["Mg", 0.9825, 0.2843, 0.1148], ["O", 0.1183, 0.4913, 0.5262], ["Mg", 0.9306, 0.805, 0.9957], ["Mg", 0.8549, 0.538, 0.0505], ["O", 0.9046, 0.4142, 0.6365], ["Mg", 0.7356, 0.1965, 0.9786], ["Mg", 0.6916, 0.2358, 0.4898], ["O", 0.475, 0.5298, 0.9474], ["O", 0.5876, 0.7133, 0.7767], ["Mg", 0.001, 0.548, 0.6504], ["O", 0.2869, 0.1469, 0.8791], ["O", 0.0364, 0.0607, 0.7304], ["Mg", 0.2414, 0.4172, 0.6643], ["O", 0.1606, 0.4984, 0.9939], ["Mg", 0.6836, 0.7399, 0.6319], ["Mg", 0.5996, 0.059, 0.7833], ["Mg", 0.4216, 0.2823, 0.4193], ["O", 0.2323, 0.6805, 0.4231], ["O", 0.0918, 0.8194, 0.6872], ["Ga", 0.0018, 0.7251, 0.2117], ["O", 0.0853, 0.2468, 0.9703], ["O", 0.3095, 0.297, 0.5586], ["O", 0.6165, 0.6405, 0.5091], ["O", 0.0839, 0.7428, 0.9422], ["O", 0.5247, 0.22, 0.7725], ["Mg", 0.3307, 0.5211, 0.0399]]}, "structure_after_r2scan": {"lattice_angstrom": [[11.14, 0.129, 0.285], [0.129, 11.762, -0.012], [0.285, -0.012, 11.623]], "sites_fractional": [["Mg", 0.4378, 0.7826, 0.181], ["Mg", 0.3492, 0.0286, 0.2461], ["Mg", 0.7941, 0.9436, 0.8961], ["O", 0.8455, 0.7852, 0.856], ["O", 0.1527, 0.9683, 0.4488], ["Ga", 0.8757, 0.1227, 0.7015], ["Mg", 0.8922, 0.1622, 0.4321], ["Ga", 0.4588, 0.8003, 0.7349], ["Mg", 0.1007, 0.8851, 0.858], ["O", 0.8001, 0.1987, 0.5895], ["O", 0.0382, 0.8727, 0.1622], ["Mg", 0.4219, 0.201, 0.632], ["O", 0.8771, 0.6912, 0.1224], ["O", 0.4193, 0.4482, 0.4285], ["O", 0.9307, 0.5183, 0.8949], ["O", 0.4262, 0.0416, 0.0795], ["O", 0.3379, 0.6846, 0.0885], ["O", 0.0945, 0.3317, 0.7367], ["Mg", 0.1971, 0.9198, 0.1105], ["Mg", 0.7756, 0.5085, 0.5688], ["Ga", 0.2212, 0.1783, 0.0248], ["O", 0.4758, 0.3071, 0.2484], ["Mg", 0.5146, 0.5048, 0.549], ["O", 0.2877, 0.0658, 0.6231], ["O", 0.3594, 0.5535, 0.6313], ["Mg", 0.2981, 0.316, 0.2109], ["Mg", 0.4255, 0.962, 0.5812], ["O", 0.6595, 0.0528, 0.9357], ["O", 0.8431, 0.6344, 0.6715], ["Mg", 0.1035, 0.4682, 0.1574], ["O", 0.2907, 0.8695, 0.2383], ["Mg", 0.9938, 0.134, 0.8944], ["O", 0.2909, 0.174, 0.3277], ["Mg", 0.2712, 0.6487, 0.25], ["Mg", 0.1901, 0.1831, 0.722], ["Mg", 0.7249, 0.7799, 0.1538], ["Mg", 0.607, 0.9785, 0.0803], ["Mg", 0.2628, 0.7447, 0.9587], ["O", 0.643, 0.3931, 0.5657], ["O", 0.1336, 0.5799, 0.7453], ["Mg", 0.6494, 0.3221, 0.2137], ["Mg", 0.2891, 0.5492, 0.4771], ["O", 0.8636, 0.5724, 0.4166], ["O", 0.7228, 0.4293, 0.8111], ["Mg", 0.9184, 0.789, 0.698], ["Mg", 0.4681, 0.4799, 0.2718], ["O", 0.3634, 0.8061, 0.595], ["O", 0.305, 0.4833, 0.207], ["O", 0.3475, 0.2775, 0.0461], ["Mg", 0.4964, 0.1954, 0.1143], ["Mg", 0.032, 0.9304, 0.338], ["Mg", 0.7813, 0.1145, 0.2494], ["O", 0.0562, 0.2085, 0.4556], ["Ga", 0.8266, 0.7337, 0.4233], ["Mg", 0.3984, 0.5463, 0.7961], ["Mg", 0.3723, 0.0046, 0.9178], ["O", 0.5156, 0.1742, 0.4883], ["Mg", 0.1093, 0.1691, 0.2859], ["O", 0.6257, 0.3014, 0.043], ["O", 0.2412, 0.9066, 0.9491], ["Mg", 0.5245, 0.7874, 0.4514], ["O", 0.92, 0.4363, 0.1555], ["O", 0.9733, 0.9766, 0.9382], ["Mg", 0.6317, 0.6194, 0.3435], ["O", 0.1215, 0.3084, 0.1985], ["O", 0.4642, 0.9532, 0.7771], ["Mg", 0.7813, 0.6133, 0.8355], ["O", 0.1701, 0.0804, 0.138], ["Mg", 0.7361, 0.9641, 0.5552], ["Ga", 0.0737, 0.5927, 0.8949], ["O", 0.7781, 0.2774, 0.3314], ["Mg", 0.9425, 0.0106, 0.1112], ["Mg", 0.2794, 0.8466, 0.4107], ["O", 0.4417, 0.9407, 0.3989], ["O", 0.9553, 0.0725, 0.2864], ["O", 0.6121, 0.0976, 0.2113], ["Mg", 0.0514, 0.3384, 0.558], ["O", 0.5886, 0.879, 0.5817], ["O", 0.8286, 0.8218, 0.5546], ["O", 0.852, 0.2147, 0.8341], ["O", 0.4659, 0.6731, 0.3101], ["Mg", 0.2385, 0.705, 0.6759], ["Mg", 0.6795, 0.3118, 0.7064], ["O", 0.7044, 0.7675, 0.3262], ["O", 0.7739, 0.0001, 0.7218], ["O", 0.7936, 0.9167, 0.0849], ["O", 0.3241, 0.3918, 0.8076], ["O", 0.5726, 0.8093, 0.0785], ["Mg", 0.0612, 0.6156, 0.4081], ["Mg", 0.2178, 0.1374, 0.4814], ["O", 0.977, 0.7729, 0.3643], ["O", 0.7013, 0.5924, 0.9921], ["Mg", 0.8991, 0.3778, 0.7921], ["Mg", 0.1645, 0.3704, 0.8852], ["Mg", 0.8267, 0.4446, 0.3033], ["Mg", 0.5713, 0.0529, 0.3745], ["O", 0.3421, 0.7105, 0.8138], ["O", 0.862, 0.1632, 0.0897], ["Mg", 0.1395, 0.9644, 0.6175], ["Mg", 0.4131, 0.2719, 0.8782], ["Mg", 0.627, 0.4465, 0.9547], ["O", 0.0979, 0.6101, 0.2376], ["O", 0.6566, 0.4823, 0.2597], ["Mg", 0.5568, 0.6813, 0.9611], ["O", 0.7399, 0.0603, 0.4183], ["Mg", 0.9745, 0.2831, 0.1126], ["O", 0.1212, 0.4964, 0.5222], ["Mg", 0.9251, 0.8056, 0.0031], ["Mg", 0.8486, 0.5438, 0.0547], ["O", 0.9052, 0.4117, 0.6246], ["Mg", 0.7411, 0.1914, 0.9756], ["Mg", 0.6747, 0.2483, 0.4786], ["O", 0.4742, 0.5269, 0.9415], ["O", 0.5888, 0.7114, 0.7823], ["Mg", 0.9996, 0.5444, 0.6508], ["O", 0.284, 0.1478, 0.8698], ["O", 0.0397, 0.0846, 0.7171], ["Mg", 0.2385, 0.4271, 0.6663], ["O", 0.1664, 0.5015, 0.9922], ["Mg", 0.6858, 0.7378, 0.6373], ["Mg", 0.6038, 0.0528, 0.7825], ["Mg", 0.4054, 0.2831, 0.4119], ["O", 0.2227, 0.6879, 0.4165], ["O", 0.0944, 0.8272, 0.6985], ["Ga", 0.0003, 0.7289, 0.209], ["O", 0.0812, 0.2492, 0.9719], ["O", 0.28, 0.2811, 0.5728], ["O", 0.6227, 0.6363, 0.5155], ["O", 0.0846, 0.7367, 0.9496], ["O", 0.5372, 0.2113, 0.7566], ["Mg", 0.3353, 0.5195, 0.0449]]}, "run_times": ["r²SCAN and HSE06 on the channel's crystal in our DFT code (8 atoms): 8 s on 16 vCPUs (Intel Xeon).", "melt, quench and vibrations of the glass with PET-MAD, 6 runs (131 atoms): 2,876 to 3,607 s each on 4 vCPUs (AMD EPYC).", "r²SCAN relaxation of the glass in our DFT code, 6 runs (131 atoms): 133 to 671 s each on 16 vCPUs (AMD EPYC, Intel Xeon).", "levels of the glass in our DFT code, once with HSE06 and twice with dielectric-dependent PBE0, 6 runs (131 atoms): 381 to 1,175 s each on 16 vCPUs (AMD EPYC).", "melt and quench of the insulator on the channel with PET-MAD, 10 runs (303 atoms): 1,230 to 1,816 s each on 16 vCPUs (AMD EPYC, Intel Xeon).", "r²SCAN relaxation of the stack in our DFT code, 10 runs (399 atoms): 171 to 606 s each on 16 vCPUs (Intel Xeon)."]}